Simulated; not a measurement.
{"formula": "Ti3AlC2", "space_group": "P6_3/mmc", "property": "a first look at the phonon spectrum and its stability", "method": {"name": "harmonic phonons in a learned potential, starting from the crystal as relaxed in r²SCAN", "program": "the learned potential PET-OMAD", "settings": {"potential": "PET-OMAD"}, "run_in": "PET-OMAD", "by_quantity": ["standard entropy: PET-OMAD, harmonic, on a structure that the potential relaxed and DFT didn't, at 298 K", "heat capacity: PET-OMAD, harmonic, at constant volume, on a structure that the potential relaxed and DFT didn't, at 298 K", "highest phonon at Γ without LO–TO splitting: PET-OMAD, harmonic, on a structure that the potential relaxed and DFT didn't"], "in_general": "The potential, and not DFT, relaxes the crystal. Force constants come from moving each atom in a supercell. A potential has no electric fields or spins, so the LO–TO splitting is missing. In PET-MAD, 14 of 217 non-magnetic crystals known at room temperature have imaginary modes, and nine in ten of the stable ones' entropies lie within 8% of measured ones (CRC Handbook; Robie and Hemingway, 1995). The potential gives the forces, and no DFT is run. Our own scripts relax the crystal, and find the force constants and frequencies at the calculated wavevectors. phonopy interpolates, and the scripts sum over its modes."}, "notes": ["Dispersion: every mode's frequency in cm⁻¹ along three lines from Γ, in the reciprocal axes of the conventional cell, up to the wave that doubles the primitive cell. A point with * is interpolated."], "values": {"has_no_imaginary_phonon_by_a_learned_potential": true, "lowest_optical_phonon_at_Γ_(negative_if_imaginary)_by_a_learned_potential_in_cm⁻¹": 72, "highest_phonon_at_Γ_without_the_LO_shift_by_a_learned_potential_in_cm⁻¹": 668, "lowest_phonon_among_the_waves_that_double_the_cell_(negative_if_imaginary)_by_a_learned_potential_in_cm⁻¹": 45, "most_imaginary_phonon_(negative_or_0_if_there_is_none)_by_a_learned_potential_in_cm⁻¹": 0, "top_of_the_phonon_spectrum_by_a_learned_potential_in_cm⁻¹": 699, "mean_phonon_frequency_by_a_learned_potential_in_cm⁻¹": 381, "ratio_of_the_lowest_phonon_gap's_upper_edge_to_its_lower_(1_if_there_is_no_gap)_by_a_learned_potential": 1.46, "zero-point_energy_by_a_learned_potential_in_meV_per_atom": 70.9, "vibrational_entropy_at_298_K_by_a_learned_potential_in_J/(K·mol_of_atoms)": 16.6, "harmonic_heat_capacity_at_298_K_by_a_learned_potential_in_J/(K·mol_of_atoms)": 18.6}, "structure": {"cell": {"a": 3.069, "c": 18.631}, "sites": [["Ti", "2a", 0, 0, 0], ["Ti", "4f", "1/3", "2/3", 0.1271], ["Al", "2b", 0, 0, 0.25], ["C", "4f", "1/3", "2/3", 0.5694]], "relaxed_in": "r²SCAN", "starting_structure": "a calculated one from the Materials Project"}, "notes_on_the_results": {"notes": ["Harmonic phonons in the learned potential PET-OMAD, which learned PBEsol, from moving each atom in a supercell at least 10 Å across. The potential itself relaxed the crystal, to 12.43 Å³ per atom, and every value here is for that structure, which DFT didn't relax.", "Stability: no mode is imaginary at the wavevectors that were calculated, and the interpolation finds none between them, though it can miss a weak instability to a uniform strain.", "At Γ the optical modes are at 72 (×2), 110, 124 (×2), 164 (×2), 182 (×2), 190, 197 (×2), 261, 287 (×2), 288 (×2), 294, 336, 390, 398, 581, 581, 630 (×2), 630 (×2), 642 (×2), 643 (×2), 667 and 668 cm⁻¹. The whole spectrum's top is 699 cm⁻¹.", "On the zone's boundary, where a wave doubles the cell, the lowest mode at each point is 45 cm⁻¹ at A, 139 cm⁻¹ at M and 139 cm⁻¹ at L. The softest has 76% of its kinetic energy on Ti, 13% on C and 11% on Al, and moves the atoms mostly perpendicular to c.", "Branches, with each element's share of their kinetic energy: 24 from 0 to 398 cm⁻¹ (72% Ti, 25% Al); 12 from 581 to 699 cm⁻¹ (93% C). The gap between them is 183 cm⁻¹ wide, and the frequency of its upper edge is 1.46 times that of its lower edge.", "The mean frequency is 381 cm⁻¹. By element it is 291 for Ti, 210 for Al and 602 for C. At 298 K the root-mean-square displacement along one axis, averaged over all directions, is 0.055 Å for Ti, 0.093 Å for Al and 0.061 Å for C.", "The zero-point energy is 70.9 meV per atom, and the vibrational free energy, with it, is 50 meV per atom at 298 K, −27 at 600 K and −184 at 1000 K. At 298 K the entropy is 16.6 and the heat capacity at constant volume 18.6 J/(K·mol of atoms), which is 75% of 3R. These leave out anharmonicity, thermal expansion and any part of the electrons or spins.", "Along (ζ, 0, 0), ζ = 0: 0 (×3), 72 (×2), 110, 124 (×2), 164 (×2), 182 (×2), 190, 197 (×2), 261, 288 (×2), 288 (×2), 294, 336, 390, 398, 581, 581, 630 (×2), 630 (×2), 642 (×2), 643 (×2), 667, 668; ζ = 1/4*: 130, 136, 142, 160, 163, 170, 189, 192, 202, 219, 222, 231, 244, 267, 270, 272, 291, 292, 292, 319, 331, 348, 372, 377, 587, 588, 624, 624, 626, 627, 627, 627, 637, 638, 657, 658; ζ = 1/2: 139, 139, 182, 186, 241, 255, 255, 257, 263, 263, 265, 281, 281, 284, 284, 286, 301, 307, 318, 332, 342, 343, 377, 382, 581, 582, 589, 589, 616, 617, 627, 627, 654, 655, 698, 699.", "Along (ζ, ζ, 0), ζ = 0: as above; ζ = 1/3: 155 (×2), 210 (×2), 258, 267, 270 (×2), 272 (×2), 274, 290 (×2), 294, 295 (×2), 309, 325, 341, 342 (×2), 344 (×2), 346, 584 (×2), 584 (×2), 627, 628, 659 (×2), 660 (×2), 672, 672; ζ = 1/2: 139, 139, 182, 186, 241, 255, 255, 257, 263, 263, 265, 281, 281, 284, 284, 286, 301, 307, 318, 332, 342, 343, 377, 382, 581, 582, 589, 589, 616, 617, 627, 627, 654, 655, 698, 699.", "Along (0, 0, ζ), ζ = 0: as above; ζ = 1/4*: 23 (×2), 35, 64 (×2), 97, 131 (×2), 157 (×2), 186 (×2), 196 (×2), 201, 248, 288 (×2), 288 (×2), 304, 332, 392, 397, 581, 581, 630 (×2), 630 (×2), 642 (×2), 643 (×2), 667, 667; ζ = 1/2: 45 (×4), 69 (×2), 144 (×4), 192 (×4), 224 (×2), 288 (×4), 320 (×2), 395 (×2), 581 (×2), 630 (×4), 643 (×4), 667 (×2)."]}, "run_times": {"this_calculation": ["The learned potential PET-OMAD, relaxation, and finite-displacement phonons in a supercell (288 atoms, 72 displacements): 45 s on 4 vCPUs (Intel Xeon).", "phonopy, phonon spectrum and thermal properties from given force constants (12 atoms): 3 s on 4 vCPUs (Intel Xeon).", "phonopy, phonon dispersion from given force constants (12 atoms): 2 s on 4 vCPUs (Intel Xeon).", "Together these used 3.3 vCPU-minutes."]}}